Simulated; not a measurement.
{"formula": "Sc3Rh2IrSn3", "space_group": "P-62m", "property": "relaxed structure and formation energy", "method": {"name": "r²SCAN", "program": "dft", "known_error": "On alloys and other crystals with few anions or none in our tests, it missed measured formation enthalpies by 0.05 eV per atom and volumes by 1.5% on average. Its competing phases and elements may have used any of our builds. Put on one zero, their energies agreed within 0.13 meV per atom in nine of ten, but about one magnetic run in fifty ended in another state."}, "notes": ["A learned potential took the relaxation's first steps, and DFT finished it. No distortion of lower symmetry was looked for, except any that an order of spins or orbitals brings, so the crystal may be unstable against one.", "The values with spin–orbit coupling rest on a further run, with no atom moved. All the others leave it out.", "The hull is built from a list of measured and predicted phases of these elements, in the same method. Most of those were relaxed by a learned potential and then loosely by DFT, which in a few left the potential's cell as it was.", "In our tests the cohesive energies of 22 transition metals missed by 0.4 eV per atom on average, and a compound carries its elements' errors in proportion.", "The states at the Fermi level are averaged over about 0.1 eV.", "The formation energy is relative to hcp Sc (ferromagnetic in r²SCAN, unlike the real metal; the moments lower that metal by about 40 meV per Sc atom), fcc Rh, fcc Ir and grey Sn.", "Our list of phases has no other structure of this formula, so none was compared.", "r²SCAN puts grey tin, the reference for Sn, about 0.1 eV per atom too far below white tin, the metal (against the real difference in Mehl et al., arXiv:2010.07168). So a metal's formation energy can be about 0.1 eV too high for each Sn atom, as our fit to measured intermetallics also finds, with a wide scatter. That changes its energy above the hull only where elemental Sn is a competing phase."], "values": {"formation_energy_eV_per_atom": -0.868, "energy_above_hull_meV_per_atom": 32, "cohesive_energy_eV_per_atom": 5.3, "band_gap_eV": 0.0, "states_at_fermi_level_per_eV_per_atom": 0.6, "unenhanced_sommerfeld_coefficient_mJ_per_K2_per_mol_of_atoms": 1.42, "density_g_per_cm3": 8.68, "volume_Å3_per_atom": 18.9, "magnetic_order": "none", "formation_energy_with_spin_orbit_eV_per_atom": -0.864, "band_gap_with_spin_orbit_eV": 0.0, "states_at_fermi_level_with_spin_orbit_per_eV_per_atom": 0.6, "dimensions_of_bonding": 3, "is_polar": false, "nearest_neighbours_Å": {"Ir–Sn": 2.71, "Rh–Sn": 2.73, "Sc–Rh": 2.9}, "neighbours": {"Sc": "4 Rh at 2.90 Å, 1 Ir at 2.93 Å, 6 Sn (2 at 3.04 and 4 at 3.15 Å) and 2 Sc at 3.53 Å", "Rh": "3 Sn at 2.73 Å and 6 Sc at 2.90 Å", "Ir": "6 Sn at 2.71 Å and 3 Sc at 2.93 Å", "Sn": "2 Ir at 2.71 Å, 2 Rh at 2.73 Å and 6 Sc (2 at 3.04 and 4 at 3.15 Å)"}, "shortest_distances_of_other_pairs_Å": {"Rh–Rh": 3.53, "Ir–Ir": 3.53, "Sn–Sn": 3.53}, "lowest_mixture_of_other_formulas": [{"formula": "ScRhSn", "space_group": "P-62m", "share_of_atoms": 0.5, "formation_energy_eV_per_atom": -0.903, "structure_is_by_analogy": true}, {"formula": "Sc3RhIr2Sn3", "space_group": "P-62m", "share_of_atoms": 0.5, "formation_energy_eV_per_atom": -0.897, "structure_is_from": "OQMD"}], "energy_above_that_mixture_meV_per_atom": 32}, "structure": {"cell": {"a": 7.456, "c": 3.533}, "sites": [["Sc", "3f", 0.393, 0, 0], ["Rh", "2d", "1/3", "2/3", 0.5], ["Ir", "1a", 0, 0, 0], ["Sn", "3g", 0.7244, 0, 0.5]], "relaxed_in": "r²SCAN", "before_relaxation": {"source": "a calculated one from the Open Quantum Materials Database", "space_group": "P-62m", "cell": {"a": 7.521, "c": 3.515}, "sites": [["Sc", "3f", 0.3928, 0, 0], ["Rh", "2d", "1/3", "2/3", 0.5], ["Ir", "1a", 0, 0, 0], ["Sn", "3g", 0.723, 0, 0.5]]}}, "notes_on_the_results": {"notes": ["No lower state came from starting with parallel or opposed spins."]}, "run_times": {"relaxation_and_ground_state": ["The learned potential PET-MAD, first guess at the structure, which DFT may not use (9 atoms): 11 s on 4 vCPUs (AMD EPYC).", "r²SCAN single point, 10 runs: from 10 s (9 atoms, 250 k-points, light settings) to 41 s (18 atoms, 5×5×5 k-mesh, spin-polarised, light settings) on 4 vCPUs (AMD EPYC), summing to 3.9 min.", "r²SCAN single point (18 atoms, 180 k-points, spin-polarised, light settings): 34 s on 16 vCPUs (AMD EPYC).", "r²SCAN relaxation (9 atoms, 275 k-points, 5 steps): 23 s on 4 vCPUs (AMD EPYC).", "r²SCAN relaxation (9 atoms, 686 k-points, 5 steps): 17 s on 16 vCPUs (AMD EPYC).", "r²SCAN single point with band energies (9 atoms, 297 k-points, bands at 140 k-points): 11 s on 16 vCPUs (AMD EPYC).", "r²SCAN single point with density of states (9 atoms, 128 k-points, 1,024-point k-mesh for the density of states): 22 s on 4 vCPUs (AMD EPYC).", "r²SCAN+SOC single point with density of states (9 atoms, 128 k-points, 1,024-point k-mesh for the density of states): 26 s on 16 vCPUs (AMD EPYC).", "Together these used 43 vCPU-minutes."]}}